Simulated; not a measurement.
{"formula": "Mn3PdAl4", "space_group": "Pmmm", "property": "magnetic moments under pressure", "method": {"name": "r²SCAN, from cells of slightly less and more volume with the shape and atoms relaxed, at 0 K", "program": "dft", "known_error": "In our tests of r²SCAN on three strongly magnetic metals, the net moment's fall with pressure was within 12% of the measured one in two of them, but three times too small in YFe₂, and in 29 crystals whose d ln m/d ln V was 1 or more, another meta-GGA found no magnetic order in half, and typically differed by a factor of two in the rest."}, "notes": ["r²SCAN can give V, Cr or Mn moments that are too large, or that the real metal lacks, and may then make it far too soft. In one test, on ten metals in which a third or more of the atoms were of those elements and had at least 1 μB, three bulk moduli were 24 to 43% below the measured ones, and the rest within 18%.", "The remaining notes are on the crystal's structure and ground state.", "r²SCAN can give a metal moments that are too large, or that the real one lacks, and can choose the wrong order.", "r²SCAN's large moments on Mn made several metals' volumes over 5% too large in our tests."], "values": {"log_moment_slope_with_log_volume": 1.14, "hydrostatic_bulk_modulus_GPa": 107}, "structure": {"cell": {"a": 3.421, "b": 4.029, "c": 8.098}, "sites": [["Mn", "1a", 0, 0, 0], ["Mn", "2r", 0, 0.5, 0.2443], ["Pd", "1c", 0, 0, 0.5], ["Al", "1f", 0.5, 0.5, 0], ["Al", "1h", 0.5, 0.5, 0.5], ["Al", "2s", 0.5, 0, 0.2483]], "relaxed_in": "r²SCAN", "starting_structure": "a calculated one from the Alexandria database"}, "ground_state": {"method": "r²SCAN", "program": "dft", "energy_above_hull_meV_per_atom": 38, "magnetic_order": "antiferromagnetic"}, "notes_on_the_results": {"notes": ["With 2% less and more volume (steps of 0.02 in ln V), and the shape and atoms relaxed, in the same magnetic order, the pressure changes by +2.21 and −2.07 GPa, which is a bulk modulus of 107 GPa. Each 1% of volume changes a by 0.50%, b by 0.26% and c by 0.24%.", "The integral of the spin density's size, which is 1.35 μB per atom, changes by −2.38% when squeezed and by +2.19% when stretched, so d ln m/d ln V is 1.14."]}, "run_times": {"this_property": ["r²SCAN relaxation in a fixed cell, 8 runs (16 atoms, 360 k-points, spin-polarised): from 22 s (2 steps) to 1.9 min (4 steps) on 16 vCPUs, summing to 6.9 min."]}}